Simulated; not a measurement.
{"formula": "InSiO3", "space_group": "P-31m", "property": "surface energy and band edges", "of": {"face": "(0 0 0 1)", "termination": "In, with 3 O at 1.07 Å beneath it as cut"}, "method": {"name": "r²SCAN on a slab, with HSE06 for the band edges that are marked so", "program": "dft", "known_error": "In our tests on ten faces, ionisation energies were on average 0.4 eV off in HSE06 and 0.8 in r²SCAN, and up to 1.1 and 1.7 too low (MgO), and seven faces' affinities 0.3 and 0.4 eV off on average, and up to 0.9 and 1.2; the surface energy is untested."}, "notes": ["The band edges given are the crystal's own.", "The surface stress is rough: in our test on one face of a metal, it went from 0.8 to 1.9 N/m with the mesh and the thickness.", "The cut breaks 5.1 In–In (2.72 Å) bonds per nm², for the two new faces together.", "The slab is bare and stoichiometric. A learned potential (PET-OMat) chose its cut and starting positions, from which r²SCAN relaxed it, with its middle held. A reconstruction may have been missed.", "The remaining notes are on the crystal's structure and ground state.", "The gap in r²SCAN is typically 20 to 30% too narrow, by our tests."], "caution": "Some of these results are doubtful; see the notes after them.", "structure": {"cell": {"a": 4.75, "c": 6.827}, "sites": [["In", "2e", 0, 0, 0.3007], ["Si", "2c", "1/3", "2/3", 0], ["O", "6k", 0.379, 0, 0.1437]], "relaxed_in": "r²SCAN", "starting_structure": "a calculated one from the Alexandria database", "slab": {"atoms": 30, "thickness_A": 20.5, "surface_cell": {"a": 4.75, "b": 4.75, "gamma": 60.0}}}, "values": {"surface_energy_J_per_m2": 1.28, "ionisation_energy_eV": 6.02, "electron_affinity_eV": 2.46, "ionisation_energy_hse06_eV": 6.4, "electron_affinity_hse06_eV": 2.05, "work_function_eV": 4.79, "gap_at_face_eV": 0.0, "tensile_surface_stress_averaged_over_directions_N_per_m": -0.3, "outer_atoms_move_out_from_slab_middle_A": {"In": 0.02}}, "ground_state": {"method": "r²SCAN", "program": "dft", "energy_above_hull_meV_per_atom": 74, "magnetic_order": "none"}, "notes_on_the_results": {"notes": ["The face has states of its own at the Fermi level. Moments or a larger reconstruction could open a gap and lower the energy.", "HSE06 was run on a mesh that is coarse for a slab with no gap, so its band edges are less sure.", "The remaining notes are on the crystal's structure and ground state.", "The crystal's relaxation began in space group P-1 with 10 atoms in the primitive cell, and ended within 0.03 Å of the higher symmetry of space group P-31m."]}, "run_times": {"this_property": ["The learned potential PET-OMat, first guess at the structure, which DFT may not use (10 atoms): 10 s on 4 vCPUs (AMD EPYC).", "The learned potential PET-OMat, screening and relaxations of candidate slabs, 3 runs (at most 128 atoms): from 49 s (1 face) to 8.2 min (14 faces) on 16 vCPUs (AMD EPYC), summing to 10 min.", "r²SCAN relaxation in a fixed cell, 7 runs (cell with vacuum): from 10 s (20 atoms, 16 k-points, 5 steps) to 32 s (50 atoms, 12 k-points, 5 steps) on 16 vCPUs (AMD EPYC), summing to 2.1 min.", "r²SCAN single point, 7 runs: from 10 s (30 atoms, 15 k-points, cell with vacuum) to 25 s (30 atoms, 144 k-points, cell with vacuum) on 16 vCPUs, summing to 1.9 min.", "r²SCAN single point, 5 runs: from 9 s (10 atoms, 90 k-points) to 21 s (30 atoms, 6 k-points, cell with vacuum) on 4 vCPUs (AMD EPYC), summing to 71 s.", "r²SCAN single point with band energies, 2 runs (50 atoms, 15 k-points, bands at 29 k-points, cell with vacuum): 35 to 40 s each on 16 vCPUs (AMD EPYC).", "r²SCAN single point with band energies, 2 runs (10 atoms, bands at 1 k-point): 5 s (48 k-points) and 6 s (45 k-points) on 4 vCPUs (AMD EPYC).", "HSE06 single point with band energies (10 atoms, 45 k-points, bands at 5 k-points): 10 s on 16 vCPUs (AMD EPYC).", "HSE06 single point, 3 runs (cell with vacuum): from 33 s (20 atoms, 25 k-points) to 35 s (30 atoms, 6 k-points) on 16 vCPUs (AMD EPYC), summing to 1.7 min.", "Together these used 4.8 vCPU-hours.", "These runs were for 3 cuts of its faces together."]}}